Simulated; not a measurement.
{"formula": "Ca2ZnPtO6", "space_group": "P2_1/c", "property": "magnetic moments under pressure", "method": {"name": "r²SCAN, from cells of slightly less and more volume with the shape and atoms relaxed, at 0 K", "program": "dft", "known_error": "In our tests of r²SCAN on three strongly magnetic metals, the net moment's fall with pressure was within 12% of the measured one in two of them, but three times too small in YFe₂, and in 29 crystals whose d ln m/d ln V was 1 or more, another meta-GGA found no magnetic order in half, and typically differed by a factor of two in the rest."}, "notes": ["The values leave out spin–orbit coupling.", "The remaining notes are on the crystal's structure and ground state.", "Without a U, r²SCAN can turn an insulating oxide or halide with moments into a metal.", "The magnetic orders were compared without spin–orbit coupling, which is strong on Pt, and can change which is lowest.", "r²SCAN can give a metal moments that are too large, or that the real one lacks, and can choose the wrong order."], "caution": "The crystal's structure or ground state is in some doubt; see the notes after the results.", "values": {"log_moment_slope_with_log_volume": 0.13, "hydrostatic_bulk_modulus_GPa": 149}, "structure": {"cell": {"a": 5.393, "b": 5.614, "c": 9.351, "beta": 125.09}, "sites": [["Ca", "4e", 0.233, 0.0631, 0.7482], ["Zn", "2a", 0, 0, 0], ["Pt", "2d", 0.5, 0, 0.5], ["O", "4e", 0.1554, 0.1922, 0.4512], ["O", "4e", 0.2603, 0.7094, 0.4469], ["O", "4e", 0.354, 0.0313, 0.2547]], "relaxed_in": "r²SCAN", "starting_structure": "a calculated one from the Alexandria database"}, "ground_state": {"method": "r²SCAN", "program": "dft", "energy_above_hull_meV_per_atom": 78, "magnetic_order": "ferromagnetic"}, "notes_on_the_results": {"notes": ["With 2% less and more volume (steps of 0.02 in ln V), and the shape and atoms relaxed, in the same magnetic order, the pressure changes by +3.11 and −2.84 GPa, which is a bulk modulus of 149 GPa. Each 1% of volume changes a by 0.38%, b by 0.32% and c by 0.34%, and the angles too.", "The integral of the spin density's size, which is 0.21 μB per atom, changes by −0.33% when squeezed and by +0.21% when stretched, so d ln m/d ln V is 0.13. The net moment changes by −0.005 and +0.002 μB per formula unit.", "The remaining notes are on the crystal's structure and ground state.", "By the formula's charges, its Pt has four 5d electrons, and in an octahedron spin–orbit coupling usually leaves such an ion with no moment (J = 0). So the real crystal may well have no moments on Pt, and no order of them. In our tests K₂OsBr₆ and Ba₂YIrO₆ kept their moments even with the coupling, though both are really non-magnetic (Warzanowski et al., doi:10.1103/PhysRevB.108.125120, 2023; and Hammerath et al., arXiv:1707.06027, 2017).", "Spin–orbit coupling takes the ground state's largest spin moment from 0.56 to 0.37 μB."]}, "run_times": {"this_property": ["r²SCAN relaxation in a fixed cell, 7 runs (20 atoms, 378 k-points, spin-polarised): from 24 s (1 step) to 97 s (3 steps) on 16 vCPUs, summing to 6.9 min."]}}